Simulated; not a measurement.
{"formula": "RbNaMgBr4", "space_group": "P2_1/m", "property": "spin–orbit splittings at the band edges", "method": {"name": "r²SCAN with spin–orbit coupling", "program": "dft", "known_error": "In our tests on 11 semiconductors with no atom heavier than tellurium, r²SCAN's split-off energies were typically 5% under the measured ones (in Carrier and Wei, arXiv:cond-mat/0403409), while its gaps are usually too narrow, and its spin splittings have had only one test against measurement (Sakano et al., arXiv:1205.3005)."}, "notes": ["The bands, and so the gap, were made self-consistent with spin–orbit coupling, with no atom moved.", "The crystal has an inversion, which with time reversal keeps every level twofold, so no band's spins are split.", "The remaining notes are on the crystal's structure and ground state.", "The gap of a halide in r²SCAN+rVV10 is typically 25 to 35% too narrow, by our tests."], "structure": {"cell": {"a": 7.08, "b": 7.379, "c": 9.056, "beta": 107.18}, "sites": [["Rb", "2e", 0.2358, 0.25, 0.0537], ["Na", "2e", 0.2201, 0.25, 0.5556], ["Mg", "2e", 0.7681, 0.25, 0.6713], ["Br", "2e", 0.5366, 0.25, 0.4093], ["Br", "2e", 0.586, 0.25, 0.866], ["Br", "4f", -0.0102, 0.4952, 0.2803]], "relaxed_in": "r²SCAN+rVV10", "starting_structure": "a calculated one from the Alexandria database"}, "values": {"r²SCAN_gap_without_the_coupling_eV": 4.77, "r²SCAN_gap_with_the_coupling_eV": 4.7, "valence_top_at": "Γ", "conduction_bottom_at": "Γ", "valence_spin_splitting_meV": 0, "valence_spin_splitting_coefficient_α_eV_Å": 0, "conduction_spin_splitting_meV": 0, "conduction_spin_splitting_coefficient_α_eV_Å": 0}, "ground_state": {"method": "r²SCAN+rVV10", "program": "dft", "energy_above_hull_meV_per_atom": 59, "magnetic_order": "none"}, "notes_on_the_results": {"notes": ["Without the coupling, neither edge is a threefold level that lies clear of the other bands, so no split-off energy is given."]}, "run_times": {"this_property": ["r²SCAN single point (14 atoms, 24 k-points): 10 s on 4 vCPUs (Intel Xeon).", "r²SCAN single point (14 atoms, 90 k-points): 14 s on 16 vCPUs (Intel Xeon).", "r²SCAN single point with band energies (14 atoms, 24 k-points, bands at 73 k-points): 17 s on 16 vCPUs (Intel Xeon).", "r²SCAN single point with band energies (14 atoms, 24 k-points, bands at 20 k-points): 24 s on 4 vCPUs (Intel Xeon).", "r²SCAN+SOC single point with band energies (14 atoms, 24 k-points, with a search for the band edges over many further k-points): 20 s on 16 vCPUs (Intel Xeon).", "Together these used 16 vCPU-minutes."]}}